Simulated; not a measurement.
{"formula": "PbV2O6", "space_group": "C2/m", "property": "dielectric response", "method": {"name": "r²SCAN perturbation theory for the field, and r²SCAN+rVV10 finite displacements for the vibrations, at 0 K", "program": "dft", "known_error": "In our tests of r²SCAN on salts of Pb or Bi, without spin–orbit coupling, the static permittivity was typically 17% from the measured one and up to 68% (12 crystals), and no electronic permittivity under 10 was compared with a measurement."}, "notes": ["The indices and the reflectance, at normal incidence, hold well below the gap and above the vibrations, and the polarisability is by Clausius and Mossotti's relation. A single permittivity is a mean over directions, and the single index and the reflectance follow from the mean electronic permittivity. The principal indices are listed lowest first, and the birefringence is their spread.", "Tensors have x along a and y in the plane of a and b, and a Born tensor is that of the atom at its site's listed position, with a row for each direction of the field. An element's sites are numbered in the structure's order.", "The listed frequencies are harmonic, at Γ and transverse, with each degenerate set given once. Stability away from Γ wasn't calculated.", "The remaining notes are on the crystal's structure and ground state.", "In our tests on thirteen oxides of pentavalent V, the gap in r²SCAN was from 13% narrower than the measured one to 30% wider, and more often wider."], "caution": "The crystal's structure or ground state is in some doubt; see the notes after the results.", "structure": {"cell": {"a": 15.473, "b": 3.656, "c": 9.349, "beta": 111.14}, "sites": [["Pb", "4i", 0.1243, 0, 0.2201], ["V", "4i", 0.1645, 0, 0.6324], ["V", "4i", 0.395, 0, 0.1535], ["O", "4i", 0.0934, 0, 0.4549], ["O", "4i", 0.11, 0, 0.7928], ["O", "4i", 0.2735, 0, 0.6345], ["O", "4i", 0.3332, 0, 0.3057], ["O", "4i", 0.3325, 0, 0.9711], ["O", "4i", 0.4934, 0, 0.83]], "relaxed_in": "r²SCAN+rVV10", "starting_structure": "a calculated one from the Materials Project"}, "values": {"static_permittivity": 21.1, "electronic_permittivity": 5.2, "ionic_permittivity": 16.0, "refractive_index": 2.28, "principal_refractive_indices": [2.188, 2.323, 2.326], "birefringence": 0.138, "reflectance_below_the_gap": 0.152, "electronic_polarisability_Å3_per_formula_unit": 17.2, "static_permittivity_tensor": [[16.5, 0, 0.9], [0, 33.2, 0], [0.9, 0, 13.8]], "electronic_permittivity_tensor": [[5.39, 0, 0.08], [0, 5.41, 0], [0.08, 0, 4.8]], "born_charges_e": [{"site": "Pb", "mean": 3.69, "tensor": [[3.5, 0, 0.79], [0, 3.9, 0], [-0.72, 0, 3.69]]}, {"site": "V1", "mean": 4.76, "tensor": [[4.67, 0, -0.8], [0, 5.66, 0], [0.83, 0, 3.96]]}, {"site": "V2", "mean": 4.89, "tensor": [[4.9, 0, -0.45], [0, 5.86, 0], [0.67, 0, 3.9]]}, {"site": "O1", "mean": -1.8, "tensor": [[-0.73, 0, -0.27], [0, -0.64, 0], [-0.21, 0, -4.02]]}, {"site": "O2", "mean": -2.63, "tensor": [[-1.72, 0, 1.35], [0, -4.83, 0], [0.64, 0, -1.34]]}, {"site": "O3", "mean": -2.26, "tensor": [[-3.76, 0, -0.83], [0, -2.07, 0], [-0.85, 0, -0.94]]}, {"site": "O4", "mean": -2.52, "tensor": [[-1.72, 0, 1.13], [0, -4.63, 0], [0.69, 0, -1.2]]}, {"site": "O5", "mean": -1.76, "tensor": [[-0.67, 0, -0.32], [0, -1.19, 0], [-0.22, 0, -3.42]]}, {"site": "O6", "mean": -2.38, "tensor": [[-4.47, 0, -0.6], [0, -2.05, 0], [-0.83, 0, -0.63]]}], "infrared_active_frequencies_cm-1": [68, 91, 100, 111, 145, 161, 204, 244, 245, 249, 260, 298, 319, 348, 380, 422, 478, 558, 586, 711, 796, 898, 917, 1009], "permittivity_that_each_adds": [3.25, 1.11, 1.99, 1.65, 0.02, 0.05, 0.28, 0.07, 0.24, 3.34, 0.85, 0.03, 0.01, 0.16, 0.0, 0.01, 1.51, 0.0, 0.5, 0.0, 0.57, 0.03, 0.29, 0.0], "other_optical_frequencies_cm-1": [36, 42, 51, 88, 94, 112, 130, 149, 162, 226, 233, 252, 253, 275, 304, 328, 354, 377, 433, 479, 558, 602, 711, 808, 854, 939, 966], "highest_polar_longitudinal_frequency_cm-1": 1021}, "ground_state": {"method": "r²SCAN+rVV10", "program": "dft", "energy_above_hull_meV_per_atom": 12, "magnetic_order": "none"}, "notes_on_the_results": {"notes": ["Light that passes straight through the layers has indices of 2.321 and 2.326, which differ by 0.006.", "For a field straight across the layers the static permittivity is 13.8. Of the 16.0 that the ions add to the mean permittivity, 3.34 comes from the vibration at 249 cm⁻¹ (kinetic energy 63% O and 37% V), 3.25 from that at 68 cm⁻¹ (49% Pb, 29% V and 23% O) and 1.99 from that at 100 cm⁻¹ (41% O, 37% Pb and 23% V). The polar vibrations' mean frequency, weighted by what each adds and taken over inverse squares, is 112 cm⁻¹.", "The lowest optical vibration's kinetic energy is 63% Pb, 20% V and 17% O, and the highest one's 74% O and 26% V.", "The structure's symmetry forbids piezoelectricity.", "The remaining notes are on the crystal's structure and ground state.", "The crystal lies 12 meV per atom above another structure of this formula, one built by analogy with a form of PbNb₂O₆, in space group R-3."]}, "run_times": {"this_property": ["r²SCAN+rVV10 finite-difference Γ-point phonons with their ground state (18 atoms, 60 k-points): 2.5 min on 16 vCPUs (AMD EPYC).", "r²SCAN DFPT permittivity and Born charges with their ground state (18 atoms, 60 k-points, further k-points of its own for the field's response): 15 s on 16 vCPUs (AMD EPYC).", "Together these used 44 vCPU-minutes."]}}